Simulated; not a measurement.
{"material": "amorphous Sc₀.₇Tm₀.₃O₁.₅ on 4H-SiC", "family": "amorphous insulators on GaN and silicon carbide", "design": {"channel": "4H-SiC", "host": "Sc", "guest": "Tm", "share": 0.3, "nitrogen": 0}, "what": "one periodic stack of amorphous Sc₀.₇Tm₀.₃O₁.₅ and 4H-SiC(0001), with two interfaces", "formula": "Sc28Tm12C120H24O72Si120", "method": "Quenched from the melt with the learned potential PET-MAD, and partly relaxed in r²SCAN (our DFT code) with the channel's inner planes held. The barriers use this stack's line-up, HSE06 edges for the channel, and dielectric-dependent PBE0 edges for the vibrating glass. The channel is two mirrored halves, whose backs are capped with hydrogen and face each other across a gap.", "check_against_measurements": {"summary": "Barriers for holes were compared with 18 photoemission values from three groups, mostly of simple oxides on GaN. A change of insulator within one group's values was 0.63 eV off, against 1.03 eV for predicting no change, but among the metal oxides alone it was hardly better than predicting no change. Barriers for electrons failed the same check (1.6 eV off, no better than no change), and oxynitrides, the interface's own dipole and the other properties are unchecked.", "properties": {"barrier for holes": {"bar": "missed, with an error in a change of 0.63 eV, where 0.5 was allowed and predicting no change gives 1.03", "least_change_taken_as_resolved": "0.65 eV"}}, "failed": {"barrier for electrons": "an error in a change of 1.63 eV, against a bar of 0.50 and 1.60 for predicting no change"}}, "known_limit": "Against 12 measured cases on GaN and SiC, ten of this method's conduction edges were within about 0.8 eV, as often high as low. MgO's was about 3 eV too low, and that of an oxide of Al and Ti 1.5 eV too high. So a change in the barrier for electrons between insulators was no better than predicting none. Where our DFT code holds a lanthanide's 4f shell in the core, it uses pslibrary's PAW files with an added f projector. That projector was set by agreement with VASP, so a repeat in VASP isn't wholly independent.", "caveats": ["The learned potential treated Tm as Lu. DFT has Tm with its 4f shell in the core, so the edges leave out any 4f levels.", "By our own rule, a cell is partly crystallised if its cations' strongest Bragg peak is over half a perfect crystal's. Glassy ones have 0.15 to 0.4 of it, and some lie between.", "The hybrid's gaps of these glasses can miss those of real films by about 2 eV either way. Silica's is 9.9 eV against a measured 8.9 (Afanas'ev and Stesmans, 2000), and MgO's barriers on GaN are 2.3 eV for holes and 0.1 for electrons, against a measured 1.2 and 2.8 (Supardan and colleagues, 2019)."], "quench_ps": 13.8, "partly_crystallised": false, "strongest_bragg_peak_of_the_cations": 0.287, "barriers_ev": {"electrons": 0.109, "holes": 2.651}, "r2scan_gap_at_one_k_point_ev": 1.955, "largest_force_left_ev_angstrom": 0.074, "structure_from_learned_potential": {"lattice_angstrom": [[9.228, 5.328, 0.0], [-9.228, 5.328, 0.0], [0.0, 0.0, 46.885]], "sites_fractional": [["Si", 0.002, 0.4999, 0.5854], ["Si", 0.1686, 0.8344, 0.5861], ["Si", 0.995, 0.9972, 0.5839], ["Si", 0.1643, 0.3259, 0.5853], ["Si", 0.3291, 0.6567, 0.5849], ["Si", 0.3307, 0.1637, 0.5858], ["Si", 0.5017, 0.5001, 0.5839], ["Si", 0.6652, 0.8314, 0.584], ["Si", 0.4991, 0.998, 0.5849], ["Si", 0.6688, 0.3367, 0.5859], ["Si", 0.8362, 0.6693, 0.5846], ["Si", 0.8332, 0.1699, 0.5835], ["C", 0.1675, 0.6666, 0.572], ["C", 0.3346, 0.0005, 0.5715], ["C", 0.165, 0.1622, 0.5712], ["C", 0.3312, 0.4936, 0.571], ["C", 0.4966, 0.8292, 0.5717], ["C", 0.4993, 0.331, 0.5722], ["C", 0.6672, 0.667, 0.5707], ["C", 0.8302, 0.9999, 0.5708], ["C", 0.6649, 0.1673, 0.5718], ["C", 0.8347, 0.5003, 0.5713], ["C", 0.0024, 0.8347, 0.5713], ["C", 0.0019, 0.333, 0.5711], ["Si", 0.1667, 0.6668, 0.5314], ["Si", 0.3334, 0.0002, 0.5312], ["Si", 0.1666, 0.1659, 0.531], ["Si", 0.3326, 0.4987, 0.5309], ["Si", 0.4989, 0.8324, 0.5311], ["Si", 0.4998, 0.3325, 0.5313], ["Si", 0.6667, 0.6667, 0.5307], ["Si", 0.8327, 0.9999, 0.5306], ["Si", 0.666, 0.1671, 0.5311], ["Si", 0.8335, 0.4999, 0.5312], ["Si", 0.0008, 0.8336, 0.5311], ["Si", 0.0007, 0.3335, 0.5309], ["C", 0.1667, 0.5, 0.5175], ["C", 0.3333, 0.8333, 0.5175], ["C", 0.1667, 1.0, 0.5175], ["C", 0.3333, 0.3333, 0.5175], ["C", 0.5, 0.6667, 0.5175], ["C", 0.5, 0.1667, 0.5175], ["C", 0.6667, 0.5, 0.5175], ["C", 0.8333, 0.8333, 0.5175], ["C", 0.6667, 1.0, 0.5175], ["C", 0.8333, 0.3333, 0.5175], ["C", 0.0, 0.6667, 0.5175], ["C", 0.0, 0.1667, 0.5175], ["Si", 0.1667, 0.5, 0.4771], ["Si", 0.3333, 0.8333, 0.4771], ["Si", 0.1667, 1.0, 0.4771], ["Si", 0.3333, 0.3333, 0.4771], ["Si", 0.5, 0.6667, 0.4771], ["Si", 0.5, 0.1667, 0.4771], ["Si", 0.6667, 0.5, 0.4771], ["Si", 0.8333, 0.8333, 0.4771], ["Si", 0.6667, 1.0, 0.4771], ["Si", 0.8333, 0.3333, 0.4771], ["Si", 0.0, 0.6667, 0.4771], ["Si", 0.0, 0.1667, 0.4771], ["C", 0.1667, 0.6667, 0.4636], ["C", 0.3333, 0.0, 0.4636], ["C", 0.1667, 0.1667, 0.4636], ["C", 0.3333, 0.5, 0.4636], ["C", 0.5, 0.8333, 0.4636], ["C", 0.5, 0.3333, 0.4636], ["C", 0.6667, 0.6667, 0.4636], ["C", 0.8333, 0.0, 0.4636], ["C", 0.6667, 0.1667, 0.4636], ["C", 0.8333, 0.5, 0.4636], ["C", 0.0, 0.8333, 0.4636], ["C", 0.0, 0.3333, 0.4636], ["Si", 0.1667, 0.6667, 0.4234], ["Si", 0.3333, 0.0, 0.4234], ["Si", 0.1667, 0.1667, 0.4234], ["Si", 0.3333, 0.5, 0.4234], ["Si", 0.5, 0.8333, 0.4234], ["Si", 0.5, 0.3333, 0.4234], ["Si", 0.6667, 0.6667, 0.4234], ["Si", 0.8333, 0.0, 0.4234], ["Si", 0.6667, 0.1667, 0.4234], ["Si", 0.8333, 0.5, 0.4234], ["Si", 0.0, 0.8333, 0.4234], ["Si", 0.0, 0.3333, 0.4234], ["C", 1.0, 0.5, 0.4101], ["C", 0.1667, 0.8333, 0.4101], ["C", 0.0, 0.0, 0.4101], ["C", 0.1667, 0.3333, 0.4101], ["C", 0.3333, 0.6667, 0.4101], ["C", 0.3333, 0.1667, 0.4101], ["C", 0.5, 0.5, 0.4101], ["C", 0.6667, 0.8333, 0.4101], ["C", 0.5, 1.0, 0.4101], ["C", 0.6667, 0.3333, 0.4101], ["C", 0.8333, 0.6667, 0.4101], ["C", 0.8333, 0.1667, 0.4101], ["Si", 1.0, 0.5, 0.3697], ["Si", 0.1667, 0.8333, 0.3697], ["Si", 0.0, 0.0, 0.3697], ["Si", 0.1667, 0.3333, 0.3697], ["Si", 0.3333, 0.6667, 0.3697], ["Si", 0.3333, 0.1667, 0.3697], ["Si", 0.5, 0.5, 0.3697], ["Si", 0.6667, 0.8333, 0.3697], ["Si", 0.5, 1.0, 0.3697], ["Si", 0.6667, 0.3333, 0.3697], ["Si", 0.8333, 0.6667, 0.3697], ["Si", 0.8333, 0.1667, 0.3697], ["C", 0.1667, 0.6667, 0.3562], ["C", 0.3333, 0.0, 0.3562], ["C", 0.1667, 0.1667, 0.3562], ["C", 0.3333, 0.5, 0.3562], ["C", 0.5, 0.8333, 0.3562], ["C", 0.5, 0.3333, 0.3562], ["C", 0.6667, 0.6667, 0.3562], ["C", 0.8333, 0.0, 0.3562], ["C", 0.6667, 0.1667, 0.3562], ["C", 0.8333, 0.5, 0.3562], ["C", 0.0, 0.8333, 0.3562], ["C", 0.0, 0.3333, 0.3562], ["H", 0.1667, 0.6667, 0.3334], ["H", 0.3333, 0.0, 0.3334], ["H", 0.1667, 0.1667, 0.3334], ["H", 0.3333, 0.5, 0.3334], ["H", 0.5, 0.8333, 0.3334], ["H", 0.5, 0.3333, 0.3334], ["H", 0.6667, 0.6667, 0.3334], ["H", 0.8333, 0.0, 0.3334], ["H", 0.6667, 0.1667, 0.3334], ["H", 0.8333, 0.5, 0.3334], ["H", 0.0, 0.8333, 0.3334], ["H", 0.0, 0.3333, 0.3334], ["Si", 0.9938, 0.5003, 0.0005], ["Si", 0.168, 0.8374, 0.0013], ["Si", 0.999, 0.9995, 0.9993], ["Si", 0.164, 0.3363, 0.0004], ["Si", 0.3271, 0.6637, 0.9995], ["Si", 0.3296, 0.171, 0.9997], ["Si", 0.5006, 0.5031, 0.0003], ["Si", 0.6664, 0.8383, 0.9993], ["Si", 0.5005, 0.0042, 0.0001], ["Si", 0.662, 0.3342, 0.9985], ["Si", 0.8373, 0.671, 0.0008], ["Si", 0.833, 0.17, 0.9993], ["C", 0.1642, 0.6676, 0.0137], ["C", 0.3346, 0.0056, 0.0133], ["C", 0.163, 0.1679, 0.0133], ["C", 0.333, 0.5017, 0.0132], ["C", 0.497, 0.8333, 0.0125], ["C", 0.4974, 0.3352, 0.0134], ["C", 0.6676, 0.6713, 0.0127], ["C", 0.8331, 0.0019, 0.0128], ["C", 0.6663, 0.1699, 0.013], ["C", 0.8281, 0.5003, 0.0134], ["C", 0.0014, 0.8366, 0.0142], ["C", 0.998, 0.3352, 0.0138], ["Si", 0.1663, 0.6667, 0.0538], ["Si", 0.334, 0.0015, 0.0537], ["Si", 0.1658, 0.1667, 0.0536], ["Si", 0.3333, 0.5003, 0.0536], ["Si", 0.4995, 0.8332, 0.0533], ["Si", 0.4996, 0.3335, 0.0535], ["Si", 0.6669, 0.6676, 0.0534], ["Si", 0.8334, 0.0003, 0.0533], ["Si", 0.6667, 0.1676, 0.0533], ["Si", 0.832, 0.4996, 0.0536], ["Si", 0.0002, 0.834, 0.054], ["Si", 0.9994, 0.3333, 0.0537], ["C", 0.1667, 0.5, 0.067], ["C", 0.3333, 0.8333, 0.067], ["C", 0.1667, 1.0, 0.067], ["C", 0.3333, 0.3333, 0.067], ["C", 0.5, 0.6667, 0.067], ["C", 0.5, 0.1667, 0.067], ["C", 0.6667, 0.5, 0.067], ["C", 0.8333, 0.8333, 0.067], ["C", 0.6667, 1.0, 0.067], ["C", 0.8333, 0.3333, 0.067], ["C", 0.0, 0.6667, 0.067], ["C", 0.0, 0.1667, 0.067], ["Si", 0.1667, 0.5, 0.1074], ["Si", 0.3333, 0.8333, 0.1074], ["Si", 0.1667, 1.0, 0.1074], ["Si", 0.3333, 0.3333, 0.1074], ["Si", 0.5, 0.6667, 0.1074], ["Si", 0.5, 0.1667, 0.1074], ["Si", 0.6667, 0.5, 0.1074], ["Si", 0.8333, 0.8333, 0.1074], ["Si", 0.6667, 1.0, 0.1074], ["Si", 0.8333, 0.3333, 0.1074], ["Si", 0.0, 0.6667, 0.1074], ["Si", 0.0, 0.1667, 0.1074], ["C", 0.1667, 0.6667, 0.1209], ["C", 0.3333, 0.0, 0.1209], ["C", 0.1667, 0.1667, 0.1209], ["C", 0.3333, 0.5, 0.1209], ["C", 0.5, 0.8333, 0.1209], ["C", 0.5, 0.3333, 0.1209], ["C", 0.6667, 0.6667, 0.1209], ["C", 0.8333, 0.0, 0.1209], ["C", 0.6667, 0.1667, 0.1209], ["C", 0.8333, 0.5, 0.1209], ["C", 0.0, 0.8333, 0.1209], ["C", 0.0, 0.3333, 0.1209], ["Si", 0.1667, 0.6667, 0.1611], ["Si", 0.3333, 0.0, 0.1611], ["Si", 0.1667, 0.1667, 0.1611], ["Si", 0.3333, 0.5, 0.1611], ["Si", 0.5, 0.8333, 0.1611], ["Si", 0.5, 0.3333, 0.1611], ["Si", 0.6667, 0.6667, 0.1611], ["Si", 0.8333, 0.0, 0.1611], ["Si", 0.6667, 0.1667, 0.1611], ["Si", 0.8333, 0.5, 0.1611], ["Si", 0.0, 0.8333, 0.1611], ["Si", 0.0, 0.3333, 0.1611], ["C", 1.0, 0.5, 0.1744], ["C", 0.1667, 0.8333, 0.1744], ["C", 0.0, 0.0, 0.1744], ["C", 0.1667, 0.3333, 0.1744], ["C", 0.3333, 0.6667, 0.1744], ["C", 0.3333, 0.1667, 0.1744], ["C", 0.5, 0.5, 0.1744], ["C", 0.6667, 0.8333, 0.1744], ["C", 0.5, 1.0, 0.1744], ["C", 0.6667, 0.3333, 0.1744], ["C", 0.8333, 0.6667, 0.1744], ["C", 0.8333, 0.1667, 0.1744], ["Si", 1.0, 0.5, 0.2148], ["Si", 0.1667, 0.8333, 0.2148], ["Si", 0.0, 0.0, 0.2148], ["Si", 0.1667, 0.3333, 0.2148], ["Si", 0.3333, 0.6667, 0.2148], ["Si", 0.3333, 0.1667, 0.2148], ["Si", 0.5, 0.5, 0.2148], ["Si", 0.6667, 0.8333, 0.2148], ["Si", 0.5, 1.0, 0.2148], ["Si", 0.6667, 0.3333, 0.2148], ["Si", 0.8333, 0.6667, 0.2148], ["Si", 0.8333, 0.1667, 0.2148], ["C", 0.1667, 0.6667, 0.2283], ["C", 0.3333, 0.0, 0.2283], ["C", 0.1667, 0.1667, 0.2283], ["C", 0.3333, 0.5, 0.2283], ["C", 0.5, 0.8333, 0.2283], ["C", 0.5, 0.3333, 0.2283], ["C", 0.6667, 0.6667, 0.2283], ["C", 0.8333, 0.0, 0.2283], ["C", 0.6667, 0.1667, 0.2283], ["C", 0.8333, 0.5, 0.2283], ["C", 0.0, 0.8333, 0.2283], ["C", 0.0, 0.3333, 0.2283], ["H", 0.1667, 0.6667, 0.2511], ["H", 0.3333, 0.0, 0.2511], ["H", 0.1667, 0.1667, 0.2511], ["H", 0.3333, 0.5, 0.2511], ["H", 0.5, 0.8333, 0.2511], ["H", 0.5, 0.3333, 0.2511], ["H", 0.6667, 0.6667, 0.2511], ["H", 0.8333, 0.0, 0.2511], ["H", 0.6667, 0.1667, 0.2511], ["H", 0.8333, 0.5, 0.2511], ["H", 0.0, 0.8333, 0.2511], ["H", 0.0, 0.3333, 0.2511], ["O", 0.3076, 0.6519, 0.9643], ["O", 0.3289, 0.3048, 0.9068], ["Tm", 0.7979, 0.5339, 0.8861], ["Sc", 0.1337, 0.1137, 0.6468], ["O", 0.4787, 0.1236, 0.6867], ["O", 0.3378, 0.8352, 0.6743], ["Sc", 0.7572, 0.8903, 0.7012], ["Tm", 0.4722, 0.4917, 0.8771], ["Sc", 0.6925, 0.1787, 0.8138], ["Sc", 0.0051, 0.217, 0.6964], ["Sc", 0.5793, 0.8946, 0.7622], ["O", 0.334, 0.1503, 0.8495], ["Tm", 0.5769, 0.5575, 0.7122], ["O", 0.9409, 0.0331, 0.6753], ["O", 0.8881, 0.2969, 0.8347], ["O", 0.6691, 0.8455, 0.9633], ["O", 0.6402, 0.3284, 0.964], ["O", 0.5846, 0.0704, 0.8488], ["O", 0.1792, 0.8481, 0.9666], ["O", 0.1547, 0.7138, 0.9176], ["O", 0.3554, 0.4441, 0.8366], ["Sc", 0.561, 0.9089, 0.8767], ["O", 0.5905, 0.7566, 0.7303], ["O", 0.4242, 0.3582, 0.7322], ["Sc", 0.8489, 0.3563, 0.6443], ["Sc", 0.3378, 0.9929, 0.6457], ["Sc", 0.3862, 0.6674, 0.8303], ["O", 0.9522, 0.4434, 0.8941], ["O", 0.1283, 0.7058, 0.719], ["O", 0.7114, 0.3759, 0.801], ["O", 0.8393, 0.4995, 0.6721], ["O", 0.3174, 0.1528, 0.6215], ["O", 0.5125, 0.5092, 0.965], ["Sc", 0.9125, 0.643, 0.7012], ["Sc", 0.386, 0.0052, 0.8359], ["Sc", 0.6522, 0.1346, 0.7056], ["O", 0.2006, 0.2804, 0.6771], ["O", 0.6525, 0.9421, 0.6742], ["O", 0.8423, 0.2359, 0.6787], ["Sc", 0.81, 0.0157, 0.6417], ["Tm", 0.1236, 0.3369, 0.8253], ["Sc", 0.0358, 0.8308, 0.9352], ["O", 0.748, 0.058, 0.898], ["O", 0.5095, 0.5026, 0.6189], ["O", 0.0534, 0.1851, 0.8588], ["O", 0.1284, 0.0134, 0.9117], ["O", 0.6652, 0.8401, 0.6194], ["O", 0.8359, 0.6784, 0.6185], ["Tm", 0.9311, 0.5087, 0.8198], ["Tm", 0.1361, 0.6564, 0.8737], ["O", 0.4544, 0.921, 0.7323], ["O", 0.6154, 0.4467, 0.8551], ["Sc", 0.9184, 0.235, 0.8817], ["O", 0.1839, 0.8494, 0.6205], ["O", 0.8542, 0.6887, 0.966], ["O", 0.8249, 0.1627, 0.9648], ["O", 0.1655, 0.3065, 0.6203], ["Tm", 0.6961, 0.6827, 0.9398], ["Tm", 0.4766, 0.8037, 0.6454], ["O", 0.8655, 0.7277, 0.9099], ["Sc", 0.2847, 0.9293, 0.7082], ["O", 0.4647, 0.7754, 0.795], ["O", 0.4473, 0.6353, 0.677], ["O", 0.9754, 0.0011, 0.619], ["Tm", 0.6894, 0.5389, 0.6474], ["Tm", 0.3776, 0.7159, 0.7097], ["Sc", 0.0993, 0.5512, 0.75], ["O", 0.3302, 0.6311, 0.6197], ["O", 0.1583, 0.5466, 0.8354], ["O", 0.9599, 0.6488, 0.854], ["Sc", 0.4321, 0.1908, 0.7602], ["Tm", 0.092, 0.4649, 0.9355], ["O", 0.8311, 0.179, 0.6188], ["O", 0.9205, 0.3721, 0.7379], ["O", 0.5012, 0.9974, 0.9649], ["O", 0.6095, 0.498, 0.9123], ["Sc", 0.9118, 0.1981, 0.758], ["O", 0.772, 0.7121, 0.6867], ["O", 0.9788, 0.5772, 0.7781], ["O", 0.6222, 0.2353, 0.7416], ["O", 0.7648, 0.5611, 0.7319], ["O", 0.1614, 0.342, 0.9656], ["O", 0.0489, 0.2634, 0.9145], ["O", 0.4957, 0.9901, 0.6204], ["O", 0.2095, 0.0217, 0.6751], ["Sc", 0.1954, 0.1487, 0.8792], ["O", 0.3204, 0.1846, 0.9646], ["O", 0.0754, 0.2025, 0.7351], ["O", 0.5225, 0.7094, 0.8651], ["O", 0.7823, 0.0568, 0.7267], ["Sc", 0.33, 0.822, 0.9429], ["O", 0.3589, 0.3002, 0.7866], ["Tm", 0.341, 0.4573, 0.6479], ["Sc", 0.3599, 0.2267, 0.6962], ["Sc", 0.4884, 0.3395, 0.9412], ["O", 0.0071, 0.9943, 0.9641], ["O", 0.3403, 0.8165, 0.8549], ["Sc", 0.1394, 0.1753, 0.9398], ["O", 0.0035, 0.4898, 0.6198], ["O", 0.4879, 0.872, 0.9154], ["O", 0.2823, 0.0745, 0.7331], ["O", 0.469, 0.1211, 0.801], ["O", 0.7401, 0.0737, 0.7845], ["O", 0.2742, 0.5363, 0.7378], ["O", 0.6808, 0.3509, 0.6214], ["Sc", 0.474, 0.3236, 0.8221], ["Sc", 0.6753, 0.0169, 0.9396], ["O", 0.4981, 0.4137, 0.6756], ["Sc", 0.254, 0.3516, 0.7551], ["Sc", 0.7782, 0.4246, 0.7581], ["O", 0.0907, 0.3498, 0.7814], ["O", 0.9805, 0.4935, 0.9664]]}, "structure_after_r2scan": {"lattice_angstrom": [[9.228, 5.328, 0.0], [-9.228, 5.328, 0.0], [0.0, 0.0, 46.885]], "sites_fractional": [["Si", 0.0022, 0.4989, 0.585], ["Si", 0.1679, 0.8326, 0.5856], ["Si", 0.996, 0.997, 0.5836], ["Si", 0.165, 0.3253, 0.5851], ["Si", 0.3296, 0.6556, 0.5849], ["Si", 0.3313, 0.1627, 0.5854], ["Si", 0.5032, 0.4996, 0.5838], ["Si", 0.6672, 0.8319, 0.5837], ["Si", 0.4995, 0.997, 0.5846], ["Si", 0.6698, 0.3355, 0.5854], ["Si", 0.8369, 0.6687, 0.5844], ["Si", 0.8337, 0.1684, 0.5829], ["C", 0.1679, 0.6655, 0.572], ["C", 0.3347, 0.9993, 0.5715], ["C", 0.1658, 0.1619, 0.5711], ["C", 0.3323, 0.493, 0.5711], ["C", 0.4974, 0.8285, 0.5718], ["C", 0.5001, 0.3303, 0.5722], ["C", 0.668, 0.6667, 0.5707], ["C", 0.8315, 0.9997, 0.5705], ["C", 0.6653, 0.1662, 0.5716], ["C", 0.8353, 0.4999, 0.5713], ["C", 0.0024, 0.834, 0.5712], ["C", 0.0024, 0.3323, 0.571], ["Si", 0.1668, 0.6666, 0.5313], ["Si", 0.3335, 0.0, 0.5311], ["Si", 0.1667, 0.1658, 0.5309], ["Si", 0.3327, 0.4984, 0.5309], ["Si", 0.499, 0.8321, 0.5311], ["Si", 0.4999, 0.3323, 0.5313], ["Si", 0.6668, 0.6667, 0.5307], ["Si", 0.833, 0.9999, 0.5304], ["Si", 0.666, 0.1669, 0.531], ["Si", 0.8337, 0.4999, 0.5311], ["Si", 0.0008, 0.8335, 0.531], ["Si", 0.0008, 0.3334, 0.5309], ["C", 0.1667, 0.5, 0.5175], ["C", 0.3333, 0.8333, 0.5175], ["C", 0.1667, 1.0, 0.5175], ["C", 0.3333, 0.3333, 0.5175], ["C", 0.5, 0.6667, 0.5175], ["C", 0.5, 0.1667, 0.5175], ["C", 0.6667, 0.5, 0.5175], ["C", 0.8333, 0.8333, 0.5175], ["C", 0.6667, 1.0, 0.5175], ["C", 0.8333, 0.3333, 0.5175], ["C", 0.0, 0.6667, 0.5175], ["C", 0.0, 0.1667, 0.5175], ["Si", 0.1667, 0.5, 0.4771], ["Si", 0.3333, 0.8333, 0.4771], ["Si", 0.1667, 1.0, 0.4771], ["Si", 0.3333, 0.3333, 0.4771], ["Si", 0.5, 0.6667, 0.4771], ["Si", 0.5, 0.1667, 0.4771], ["Si", 0.6667, 0.5, 0.4771], ["Si", 0.8333, 0.8333, 0.4771], ["Si", 0.6667, 1.0, 0.4771], ["Si", 0.8333, 0.3333, 0.4771], ["Si", 0.0, 0.6667, 0.4771], ["Si", 0.0, 0.1667, 0.4771], ["C", 0.1667, 0.6667, 0.4636], ["C", 0.3333, 0.0, 0.4636], ["C", 0.1667, 0.1667, 0.4636], ["C", 0.3333, 0.5, 0.4636], ["C", 0.5, 0.8333, 0.4636], ["C", 0.5, 0.3333, 0.4636], ["C", 0.6667, 0.6667, 0.4636], ["C", 0.8333, 0.0, 0.4636], ["C", 0.6667, 0.1667, 0.4636], ["C", 0.8333, 0.5, 0.4636], ["C", 0.0, 0.8333, 0.4636], ["C", 0.0, 0.3333, 0.4636], ["Si", 0.1667, 0.6667, 0.4234], ["Si", 0.3333, 0.0, 0.4234], ["Si", 0.1667, 0.1667, 0.4234], ["Si", 0.3333, 0.5, 0.4234], ["Si", 0.5, 0.8333, 0.4234], ["Si", 0.5, 0.3333, 0.4234], ["Si", 0.6667, 0.6667, 0.4234], ["Si", 0.8333, 0.0, 0.4234], ["Si", 0.6667, 0.1667, 0.4234], ["Si", 0.8333, 0.5, 0.4234], ["Si", 0.0, 0.8333, 0.4234], ["Si", 0.0, 0.3333, 0.4234], ["C", 1.0, 0.5, 0.4101], ["C", 0.1667, 0.8333, 0.4101], ["C", 0.0, 0.0, 0.4101], ["C", 0.1667, 0.3333, 0.4101], ["C", 0.3333, 0.6667, 0.4101], ["C", 0.3333, 0.1667, 0.4101], ["C", 0.5, 0.5, 0.4101], ["C", 0.6667, 0.8333, 0.4101], ["C", 0.5, 1.0, 0.4101], ["C", 0.6667, 0.3333, 0.4101], ["C", 0.8333, 0.6667, 0.4101], ["C", 0.8333, 0.1667, 0.4101], ["Si", 1.0, 0.5, 0.3697], ["Si", 0.1667, 0.8333, 0.3697], ["Si", 0.0, 0.0, 0.3697], ["Si", 0.1667, 0.3333, 0.3697], ["Si", 0.3333, 0.6667, 0.3697], ["Si", 0.3333, 0.1667, 0.3697], ["Si", 0.5, 0.5, 0.3697], ["Si", 0.6667, 0.8333, 0.3697], ["Si", 0.5, 1.0, 0.3697], ["Si", 0.6667, 0.3333, 0.3697], ["Si", 0.8333, 0.6667, 0.3697], ["Si", 0.8333, 0.1667, 0.3697], ["C", 0.1667, 0.6667, 0.3562], ["C", 0.3333, 0.0, 0.3562], ["C", 0.1667, 0.1667, 0.3562], ["C", 0.3333, 0.5, 0.3562], ["C", 0.5, 0.8333, 0.3562], ["C", 0.5, 0.3333, 0.3562], ["C", 0.6667, 0.6667, 0.3562], ["C", 0.8333, 0.0, 0.3562], ["C", 0.6667, 0.1667, 0.3562], ["C", 0.8333, 0.5, 0.3562], ["C", 0.0, 0.8333, 0.3562], ["C", 0.0, 0.3333, 0.3562], ["H", 0.1667, 0.6667, 0.3334], ["H", 0.3333, 0.0, 0.3334], ["H", 0.1667, 0.1667, 0.3334], ["H", 0.3333, 0.5, 0.3334], ["H", 0.5, 0.8333, 0.3334], ["H", 0.5, 0.3333, 0.3334], ["H", 0.6667, 0.6667, 0.3334], ["H", 0.8333, 0.0, 0.3334], ["H", 0.6667, 0.1667, 0.3334], ["H", 0.8333, 0.5, 0.3334], ["H", 0.0, 0.8333, 0.3334], ["H", 0.0, 0.3333, 0.3334], ["Si", 0.9946, 0.5001, 0.0005], ["Si", 0.1688, 0.8358, 0.0011], ["Si", 0.9998, 0.9996, 0.9995], ["Si", 0.1652, 0.3361, 0.0006], ["Si", 0.3285, 0.6629, 0.9999], ["Si", 0.3308, 0.1703, 0.9997], ["Si", 0.501, 0.502, 0.0002], ["Si", 0.6667, 0.8375, 0.9994], ["Si", 0.5013, 0.0034, 0.0001], ["Si", 0.6637, 0.3331, 0.9987], ["Si", 0.8371, 0.6702, 0.001], ["Si", 0.8342, 0.1697, 0.9994], ["C", 0.165, 0.6669, 0.0136], ["C", 0.3349, 0.0045, 0.013], ["C", 0.1641, 0.1676, 0.0132], ["C", 0.3341, 0.5009, 0.0132], ["C", 0.4977, 0.8329, 0.0126], ["C", 0.4986, 0.3346, 0.0132], ["C", 0.6676, 0.6704, 0.0127], ["C", 0.8338, 0.0014, 0.0127], ["C", 0.6674, 0.1689, 0.013], ["C", 0.829, 0.5001, 0.0134], ["C", 0.0024, 0.836, 0.0139], ["C", 0.999, 0.3351, 0.0136], ["Si", 0.1663, 0.6665, 0.0537], ["Si", 0.3339, 0.0013, 0.0536], ["Si", 0.1659, 0.1666, 0.0536], ["Si", 0.3335, 0.5001, 0.0537], ["Si", 0.4995, 0.833, 0.0533], ["Si", 0.4997, 0.3333, 0.0535], ["Si", 0.6667, 0.6674, 0.0535], ["Si", 0.8336, 0.0002, 0.0533], ["Si", 0.6669, 0.1673, 0.0534], ["Si", 0.8321, 0.4995, 0.0536], ["Si", 0.0005, 0.8339, 0.0539], ["Si", 0.9994, 0.3332, 0.0537], ["C", 0.1667, 0.5, 0.067], ["C", 0.3333, 0.8333, 0.067], ["C", 0.1667, 1.0, 0.067], ["C", 0.3333, 0.3333, 0.067], ["C", 0.5, 0.6667, 0.067], ["C", 0.5, 0.1667, 0.067], ["C", 0.6667, 0.5, 0.067], ["C", 0.8333, 0.8333, 0.067], ["C", 0.6667, 1.0, 0.067], ["C", 0.8333, 0.3333, 0.067], ["C", 0.0, 0.6667, 0.067], ["C", 0.0, 0.1667, 0.067], ["Si", 0.1667, 0.5, 0.1074], ["Si", 0.3333, 0.8333, 0.1074], ["Si", 0.1667, 1.0, 0.1074], ["Si", 0.3333, 0.3333, 0.1074], ["Si", 0.5, 0.6667, 0.1074], ["Si", 0.5, 0.1667, 0.1074], ["Si", 0.6667, 0.5, 0.1074], ["Si", 0.8333, 0.8333, 0.1074], ["Si", 0.6667, 1.0, 0.1074], ["Si", 0.8333, 0.3333, 0.1074], ["Si", 0.0, 0.6667, 0.1074], ["Si", 0.0, 0.1667, 0.1074], ["C", 0.1667, 0.6667, 0.1209], ["C", 0.3333, 0.0, 0.1209], ["C", 0.1667, 0.1667, 0.1209], ["C", 0.3333, 0.5, 0.1209], ["C", 0.5, 0.8333, 0.1209], ["C", 0.5, 0.3333, 0.1209], ["C", 0.6667, 0.6667, 0.1209], ["C", 0.8333, 0.0, 0.1209], ["C", 0.6667, 0.1667, 0.1209], ["C", 0.8333, 0.5, 0.1209], ["C", 0.0, 0.8333, 0.1209], ["C", 0.0, 0.3333, 0.1209], ["Si", 0.1667, 0.6667, 0.1611], ["Si", 0.3333, 0.0, 0.1611], ["Si", 0.1667, 0.1667, 0.1611], ["Si", 0.3333, 0.5, 0.1611], ["Si", 0.5, 0.8333, 0.1611], ["Si", 0.5, 0.3333, 0.1611], ["Si", 0.6667, 0.6667, 0.1611], ["Si", 0.8333, 0.0, 0.1611], ["Si", 0.6667, 0.1667, 0.1611], ["Si", 0.8333, 0.5, 0.1611], ["Si", 0.0, 0.8333, 0.1611], ["Si", 0.0, 0.3333, 0.1611], ["C", 1.0, 0.5, 0.1744], ["C", 0.1667, 0.8333, 0.1744], ["C", 0.0, 0.0, 0.1744], ["C", 0.1667, 0.3333, 0.1744], ["C", 0.3333, 0.6667, 0.1744], ["C", 0.3333, 0.1667, 0.1744], ["C", 0.5, 0.5, 0.1744], ["C", 0.6667, 0.8333, 0.1744], ["C", 0.5, 1.0, 0.1744], ["C", 0.6667, 0.3333, 0.1744], ["C", 0.8333, 0.6667, 0.1744], ["C", 0.8333, 0.1667, 0.1744], ["Si", 1.0, 0.5, 0.2148], ["Si", 0.1667, 0.8333, 0.2148], ["Si", 0.0, 0.0, 0.2148], ["Si", 0.1667, 0.3333, 0.2148], ["Si", 0.3333, 0.6667, 0.2148], ["Si", 0.3333, 0.1667, 0.2148], ["Si", 0.5, 0.5, 0.2148], ["Si", 0.6667, 0.8333, 0.2148], ["Si", 0.5, 1.0, 0.2148], ["Si", 0.6667, 0.3333, 0.2148], ["Si", 0.8333, 0.6667, 0.2148], ["Si", 0.8333, 0.1667, 0.2148], ["C", 0.1667, 0.6667, 0.2283], ["C", 0.3333, 0.0, 0.2283], ["C", 0.1667, 0.1667, 0.2283], ["C", 0.3333, 0.5, 0.2283], ["C", 0.5, 0.8333, 0.2283], ["C", 0.5, 0.3333, 0.2283], ["C", 0.6667, 0.6667, 0.2283], ["C", 0.8333, 0.0, 0.2283], ["C", 0.6667, 0.1667, 0.2283], ["C", 0.8333, 0.5, 0.2283], ["C", 0.0, 0.8333, 0.2283], ["C", 0.0, 0.3333, 0.2283], ["H", 0.1667, 0.6667, 0.2511], ["H", 0.3333, 0.0, 0.2511], ["H", 0.1667, 0.1667, 0.2511], ["H", 0.3333, 0.5, 0.2511], ["H", 0.5, 0.8333, 0.2511], ["H", 0.5, 0.3333, 0.2511], ["H", 0.6667, 0.6667, 0.2511], ["H", 0.8333, 0.0, 0.2511], ["H", 0.6667, 0.1667, 0.2511], ["H", 0.8333, 0.5, 0.2511], ["H", 0.0, 0.8333, 0.2511], ["H", 0.0, 0.3333, 0.2511], ["O", 0.3119, 0.6509, 0.9645], ["O", 0.3372, 0.3015, 0.9064], ["Tm", 0.8125, 0.5375, 0.887], ["Sc", 0.1368, 0.1106, 0.6465], ["O", 0.4866, 0.1226, 0.6876], ["O", 0.3443, 0.8351, 0.674], ["Sc", 0.769, 0.8857, 0.7006], ["Tm", 0.4834, 0.4834, 0.8764], ["Sc", 0.7047, 0.171, 0.8131], ["Sc", 0.0093, 0.2106, 0.697], ["Sc", 0.5939, 0.8916, 0.7617], ["O", 0.3507, 0.1498, 0.8498], ["Tm", 0.5877, 0.5534, 0.7124], ["O", 0.9476, 0.0279, 0.6752], ["O", 0.9012, 0.2919, 0.8334], ["O", 0.669, 0.8447, 0.9634], ["O", 0.6447, 0.3258, 0.964], ["O", 0.599, 0.0655, 0.8486], ["O", 0.1794, 0.8433, 0.966], ["O", 0.1683, 0.6922, 0.9172], ["O", 0.3699, 0.4434, 0.8356], ["Sc", 0.5728, 0.9048, 0.8772], ["O", 0.604, 0.7545, 0.7303], ["O", 0.4401, 0.3524, 0.7325], ["Sc", 0.8519, 0.3504, 0.6434], ["Sc", 0.3344, 0.9853, 0.6445], ["Sc", 0.3999, 0.664, 0.8302], ["O", 0.9554, 0.4374, 0.8925], ["O", 0.1427, 0.6998, 0.7191], ["O", 0.7201, 0.3683, 0.8001], ["O", 0.8443, 0.4917, 0.6721], ["O", 0.3181, 0.1501, 0.6214], ["O", 0.5135, 0.5064, 0.9646], ["Sc", 0.9234, 0.6373, 0.7003], ["Sc", 0.4002, 0.0021, 0.8361], ["Sc", 0.6561, 0.1211, 0.705], ["O", 0.2049, 0.2759, 0.677], ["O", 0.6568, 0.9374, 0.6753], ["O", 0.8487, 0.2266, 0.6774], ["Sc", 0.816, 0.0178, 0.6421], ["Tm", 0.1351, 0.333, 0.8253], ["Sc", 0.0314, 0.8387, 0.9379], ["O", 0.758, 0.0534, 0.8987], ["O", 0.514, 0.5023, 0.6188], ["O", 0.0656, 0.1813, 0.859], ["O", 0.136, 0.0123, 0.9124], ["O", 0.6711, 0.8445, 0.6192], ["O", 0.8378, 0.6777, 0.6184], ["Tm", 0.9359, 0.5033, 0.8205], ["Tm", 0.1486, 0.6513, 0.8733], ["O", 0.4732, 0.9235, 0.7313], ["O", 0.6342, 0.4462, 0.8544], ["Sc", 0.9279, 0.2309, 0.8821], ["O", 0.18, 0.8455, 0.6201], ["O", 0.8511, 0.6888, 0.9661], ["O", 0.8293, 0.1633, 0.9646], ["O", 0.1672, 0.3058, 0.6202], ["Tm", 0.6929, 0.6804, 0.9397], ["Tm", 0.4829, 0.8032, 0.6447], ["O", 0.8707, 0.73, 0.9105], ["Sc", 0.2938, 0.9277, 0.7078], ["O", 0.4788, 0.7732, 0.7947], ["O", 0.4547, 0.6347, 0.6762], ["O", 0.9783, 0.0029, 0.6187], ["Tm", 0.6945, 0.533, 0.6467], ["Tm", 0.3884, 0.7152, 0.7094], ["Sc", 0.1153, 0.5464, 0.7504], ["O", 0.332, 0.6303, 0.6197], ["O", 0.1707, 0.5431, 0.8351], ["O", 0.9746, 0.6524, 0.8542], ["Sc", 0.4479, 0.1859, 0.7597], ["Tm", 0.0986, 0.4668, 0.9365], ["O", 0.8308, 0.1752, 0.6183], ["O", 0.9391, 0.3686, 0.7374], ["O", 0.503, 0.9963, 0.9649], ["O", 0.6183, 0.493, 0.9122], ["Sc", 0.9298, 0.1947, 0.7579], ["O", 0.7821, 0.7058, 0.6866], ["O", 0.9913, 0.5685, 0.7785], ["O", 0.6389, 0.2282, 0.7416], ["O", 0.7779, 0.5547, 0.7316], ["O", 0.1641, 0.341, 0.9657], ["O", 0.0618, 0.2676, 0.9139], ["O", 0.4957, 0.9882, 0.6202], ["O", 0.2158, 0.019, 0.6754], ["Sc", 0.2058, 0.1427, 0.8795], ["O", 0.3234, 0.1839, 0.9644], ["O", 0.0938, 0.2004, 0.735], ["O", 0.531, 0.7023, 0.8661], ["O", 0.8047, 0.0571, 0.7257], ["Sc", 0.3332, 0.8193, 0.943], ["O", 0.3749, 0.2952, 0.7866], ["Tm", 0.3438, 0.4543, 0.6474], ["Sc", 0.3658, 0.2232, 0.6961], ["Sc", 0.4952, 0.3366, 0.9416], ["O", 0.0098, 0.9954, 0.9639], ["O", 0.3542, 0.8123, 0.8541], ["Sc", 0.1476, 0.1787, 0.9399], ["O", 0.0038, 0.4885, 0.6195], ["O", 0.4921, 0.877, 0.9149], ["O", 0.2923, 0.0696, 0.7338], ["O", 0.4818, 0.1142, 0.8009], ["O", 0.7547, 0.0694, 0.7836], ["O", 0.2911, 0.5337, 0.7378], ["O", 0.6837, 0.3484, 0.621], ["Sc", 0.4908, 0.3183, 0.8214], ["Sc", 0.6778, 0.0171, 0.9404], ["O", 0.5023, 0.4107, 0.6756], ["Sc", 0.2703, 0.3489, 0.7552], ["Sc", 0.7933, 0.4186, 0.7572], ["O", 0.1073, 0.3473, 0.7811], ["O", 0.9817, 0.4951, 0.9663]]}, "definitions": "The barrier for holes is the channel's valence edge less the insulator's, and that for electrons is the insulator's conduction edge less the channel's. By our own rule, the glass's valence edge passes over one filled level for every 20 anions, which in oxides usually puts it 0.2 to 0.7 eV under the highest, and with nitrogen can put it further. Its conduction edge passes over up to as many empty levels that are spread over fewer than ten atoms.", "run_times": ["r²SCAN and HSE06 on the channel's crystal in our DFT code (8 atoms): 8 s on 16 vCPUs (Intel Xeon).", "melt, quench and vibrations of the glass with PET-MAD, 6 runs (100 atoms): 911 to 2,059 s each on 4 vCPUs (AMD EPYC, Intel Xeon).", "r²SCAN relaxation of the glass in our DFT code, 6 runs (100 atoms): 179 to 598 s each on 16 vCPUs (Intel Xeon).", "levels of the glass in our DFT code, once with HSE06 and twice with dielectric-dependent PBE0, 6 runs (100 atoms): 353 to 1,110 s each on 16 vCPUs (Intel Xeon).", "melt and quench of the insulator on the channel with PET-MAD, 10 runs (280 atoms): 1,234 to 3,355 s each on 16 vCPUs (AMD EPYC).", "r²SCAN relaxation of the stack in our DFT code, 10 runs (376 atoms): 330 to 681 s each on 16 vCPUs (Intel Xeon)."]}